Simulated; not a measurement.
{"material": "amorphous SiO₂/largely crystalline HfO₂ with an oxide layer of 75% Li and 25% Pb", "family": "dipole layers between amorphous silica and largely crystalline hafnia", "design": {"dopant": "Li", "codopant": "Pb", "share": 25}, "added_cations_1e14_per_cm2": {"Li": 5.44, "Pb": 1.81}, "method": "Learned potentials made this structure. NEP89 quenched the two films, and PET-MAD relaxed them, and then, with every mass set to 25 u, melted the middle of the stack at 5000 K, held it at 3200 K for 4.5 ps, cooled it to 1400 K in 9 ps and then to 100 K, and relaxed it. r²SCAN at 500 eV (PAW, Γ point, dipole correction) then relaxed it for up to 12 steps, towards 0.12 eV/Å. Atoms tagged 0 stayed where the potentials put them, and those tagged 2 moved as one body. The undoped stacks' and crystalline oxides' values were calculated beforehand in the DFT code, with the same PAW files. A threshold shift is the vacuum step of a blank, which is the same stack with a layer of HfO₂, less this stack's.", "check_against_measurements": "This method missed its check: for six elements, differences between mean shifts were 0.32 V off, where 0.25 was allowed and predicting no change gives 0.44. That supports a large change's direction, and not its size. The other quantities are unchecked. No measured shift was compared for Li. No measured shift was compared for Pb.", "limits": "There is no silicon channel, gate metal or fixed charge, and the layer was put at the interface by hand. The potentials have no explicit long-range electrostatics. PET-MAD's energies favour large dipoles more than r²SCAN's do, so it probably exaggerates differences between layers. The slab's free faces can set its gap. The melt's height is fixed by an assumed volume for each oxide, which the added thickness mostly repeats.", "note": "This is one small glass. Its step scatters from glass to glass by 0.6 to 1.2 V, depending on the layer, so only the mean of many is a prediction. A state's shares are as the DFT code divides it among the atoms, and another division would give other shares.", "zero_of_the_shifts": "The blank only adds HfO₂ to HfO₂, which should shift nothing, yet its vacuum step lies 0.26 ± 0.05 V from that of the stack with no layer, for an unknown cause. So the zero of these shifts is unsure by about that much, and those from the blank were mostly more negative than the measured ones.", "threshold_shift_of_all_cells_V": {"mean": -0.996, "standard_error": 0.079, "cells": 126, "mean_from_the_stack_with_no_layer": -0.726}, "r2SCAN": {"vacuum_step_hafnia_less_silica_eV": 1.081, "slab_gap_eV": 3.14, "highest_filled_state_shares": {"O": 0.95, "Si": 0.0, "Hf": 0.05, "Li": 0.0, "Pb": 0.0}, "lowest_empty_state_shares": {"O": 0.58, "Si": 0.13, "Hf": 0.04, "Li": 0.01, "Pb": 0.24}, "threshold_shift_V": -2.496, "largest_force_left_eV_per_angstrom": 0.167, "dopants": {"Li": {"effective_coordination_number": 2.93, "oxygen_bond_angstrom": 1.954, "share_of_its_oxygens_on_Si": 0.44, "share_of_its_oxygens_on_Hf": 0.75}, "Pb": {"effective_coordination_number": 3.29, "oxygen_bond_angstrom": 2.317, "share_of_its_oxygens_on_Si": 0.71, "share_of_its_oxygens_on_Hf": 0.71}}, "Si_O_Si_bridges": 42, "oxygens_on_one_Si": 12, "O_O_bonds": 0}, "structure_from_the_learned_potentials": {"cell_angstrom": [10.5, 10.5, 28.0], "elements": "O O O O O Si Si O Si Si Si O Si Si O O O Si O Si Si O O Si Si Si O O O O O Si O O O O O O O O Si O O O Si O O O O O O O O Si O O O Si Si O Si Si Si O Si O Si O O O O O Hf O O O Hf O Hf O O O O O O O Hf O O O Hf Hf O O O O Hf O O O O O O Hf Hf O Hf O Hf O O Hf O O Hf Hf O O Hf O Hf O Hf O Hf O Hf O O Hf O Hf O O Hf O O O O O O O Hf Hf Li O Pb Pb Li O Li Li O O Li O Li", "tags": "1010110000001111001011010011000100110011101000010101110010110100101101102112222212121122122122212121111111122221112221122112111222121212212112111111111111111", "positions_angstrom": [[0.476, 8.042, 11.388], [6.463, 9.793, 5.284], [7.375, 3.441, 14.671], [7.145, 3.904, 5.665], [3.558, 5.858, 12.285], [9.336, 0.791, 9.044], [5.062, 9.721, 6.122], [4.737, 3.018, 6.208], [2.286, 0.317, 6.202], [1.471, 7.931, 7.471], [6.609, 5.971, 8.557], [3.157, 4.156, 7.938], [0.942, 2.882, 13.504], [7.978, 5.016, 11.213], [1.256, 8.089, 9.063], [2.21, 3.552, 12.654], [5.326, 6.929, 8.183], [5.747, 4.28, 6.4], [8.412, 5.889, 12.522], [3.699, 2.698, 7.398], [0.762, 9.125, 10.247], [4.262, 3.639, 10.925], [3.79, 0.089, 5.566], [3.043, 4.497, 11.662], [8.681, 3.822, 6.233], [6.807, 9.943, 8.551], [9.922, 9.985, 9.81], [3.97, 9.053, 11.331], [4.597, 8.189, 6.012], [6.177, 4.528, 7.95], [0.676, 4.201, 8.577], [3.871, 2.238, 10.109], [8.748, 3.639, 7.853], [8.982, 10.395, 5.345], [10.229, 3.953, 13.432], [6.961, 5.78, 10.136], [1.889, 9.407, 6.913], [8.011, 6.479, 7.836], [9.711, 2.204, 9.807], [7.699, 0.709, 9.064], [2.109, 4.02, 9.155], [4.516, 2.015, 8.617], [5.505, 10.021, 15.013], [9.978, 0.842, 7.561], [9.97, 1.032, 5.945], [5.452, 10.163, 7.661], [8.366, 7.775, 5.522], [2.286, 2.544, 9.806], [2.732, 6.909, 7.218], [1.84, 10.256, 10.606], [0.962, 0.732, 5.338], [2.59, 0.052, 13.192], [4.053, 1.054, 11.144], [3.048, 10.357, 11.691], [9.45, 2.54, 5.586], [2.49, 1.681, 7.075], [5.731, 7.395, 12.0], [7.912, 9.303, 5.863], [5.571, 8.876, 11.338], [6.345, 9.091, 9.896], [9.066, 6.73, 6.577], [4.822, 6.516, 13.049], [4.341, 6.862, 6.873], [4.889, 5.607, 5.968], [6.681, 10.01, 13.936], [9.337, 5.275, 5.895], [9.719, 3.704, 9.125], [7.502, 8.638, 14.233], [0.046, 7.358, 6.907], [2.167, 5.082, 10.387], [9.355, 4.787, 10.273], [7.828, 9.237, 7.497], [9.783, 9.473, 21.176], [9.936, 6.198, 19.035], [1.407, 2.344, 14.96], [0.396, 0.723, 20.897], [7.115, 7.722, 22.267], [5.964, 2.473, 22.706], [4.524, 2.471, 21.187], [3.155, 9.464, 22.649], [10.06, 6.449, 15.042], [0.711, 5.973, 22.712], [4.59, 4.728, 16.697], [5.964, 5.976, 22.706], [5.666, 5.312, 13.737], [4.046, 0.364, 16.888], [7.116, 4.223, 22.272], [3.154, 5.968, 22.66], [1.98, 9.485, 15.452], [0.397, 4.221, 20.9], [9.781, 2.473, 21.179], [0.738, 0.237, 14.467], [3.118, 0.721, 20.701], [5.644, 4.221, 20.89], [3.155, 2.463, 22.665], [9.662, 9.342, 19.119], [9.782, 5.973, 21.175], [9.877, 0.947, 15.855], [0.712, 2.47, 22.716], [0.263, 1.527, 12.853], [4.195, 5.971, 19.082], [4.929, 7.802, 16.924], [9.343, 3.611, 16.16], [8.125, 1.864, 15.749], [0.408, 7.897, 18.663], [2.097, 9.136, 18.801], [8.862, 4.857, 14.596], [5.645, 7.719, 20.881], [4.527, 5.969, 21.186], [3.121, 7.709, 20.701], [8.403, 2.477, 22.644], [5.428, 6.194, 15.765], [7.477, 8.665, 17.186], [2.034, 7.078, 17.251], [1.864, 7.718, 22.286], [1.862, 4.218, 22.292], [8.372, 4.223, 20.687], [10.278, 8.344, 16.791], [1.174, 7.732, 15.548], [8.371, 0.727, 20.687], [7.112, 0.724, 22.27], [7.597, 0.836, 14.063], [5.77, 9.902, 17.075], [8.403, 9.474, 22.637], [0.429, 2.638, 17.191], [9.761, 2.544, 18.8], [3.543, 4.177, 18.355], [3.119, 4.211, 20.708], [0.713, 9.471, 22.713], [4.528, 9.469, 21.178], [4.09, 2.379, 18.981], [1.864, 0.719, 22.288], [4.706, 9.484, 18.976], [0.4, 7.724, 20.892], [3.6, 7.779, 18.457], [5.964, 9.473, 22.7], [8.404, 5.977, 22.639], [1.432, 1.083, 17.73], [8.374, 7.721, 20.684], [7.059, 0.964, 17.117], [1.752, 4.016, 17.689], [5.642, 0.723, 20.885], [8.57, 7.923, 15.751], [3.043, 0.53, 18.563], [0.803, 6.459, 10.434], [7.512, 3.545, 11.677], [5.874, 3.01, 13.156], [8.904, 8.233, 12.285], [8.01, 8.285, 18.974], [7.492, 6.18, 15.708], [9.122, 4.386, 18.9], [9.215, 2.428, 12.006], [4.285, 7.252, 14.381], [6.23, 9.952, 12.364], [3.636, 10.284, 15.018], [10.206, 8.962, 14.211], [8.946, 0.697, 18.84]]}, "structure_after_r2SCAN": {"cell_angstrom": [10.5, 10.5, 28.0], "elements": "O O O O O Si Si O Si Si Si O Si Si O O O Si O Si Si O O Si Si Si O O O O O Si O O O O O O O O Si O O O Si O O O O O O O O Si O O O Si Si O Si Si Si O Si O Si O O O O O Hf O O O Hf O Hf O O O O O O O Hf O O O Hf Hf O O O O Hf O O O O O O Hf Hf O Hf O Hf O O Hf O O Hf Hf O O Hf O Hf O Hf O Hf O Hf O O Hf O Hf O O Hf O O O O O O O Hf Hf Li O Pb Pb Li O Li Li O O Li O Li", "tags": "1010110000001111001011010011000100110011101000010101110010110100101101102112222212121122122122212121111111122221112221122112111222121212212112111111111111111", "positions_angstrom": [[0.651, 8.242, 11.457], [6.463, 9.793, 5.284], [7.929, 3.868, 14.462], [7.145, 3.904, 5.665], [3.836, 6.065, 12.103], [9.354, 0.822, 9.054], [5.062, 9.721, 6.122], [4.737, 3.018, 6.208], [2.286, 0.317, 6.202], [1.471, 7.931, 7.471], [6.609, 5.971, 8.557], [3.157, 4.156, 7.938], [1.273, 3.187, 13.414], [8.043, 5.115, 11.193], [1.277, 8.134, 9.064], [2.6, 3.706, 12.552], [5.326, 6.929, 8.183], [5.747, 4.28, 6.4], [8.574, 6.054, 12.418], [3.699, 2.698, 7.398], [0.892, 9.24, 10.238], [4.487, 3.824, 10.747], [3.79, 0.089, 5.566], [3.315, 4.684, 11.525], [8.681, 3.822, 6.233], [6.807, 9.943, 8.551], [10.017, 10.056, 9.823], [4.124, 9.246, 11.386], [4.597, 8.189, 6.012], [6.177, 4.528, 7.95], [0.676, 4.201, 8.577], [3.989, 2.391, 10.104], [8.748, 3.639, 7.853], [8.982, 10.395, 5.345], [10.71, 4.388, 13.252], [6.966, 5.861, 10.141], [1.889, 9.407, 6.913], [8.011, 6.479, 7.836], [9.727, 2.231, 9.79], [7.721, 0.705, 9.05], [2.116, 4.083, 9.165], [4.516, 2.015, 8.617], [5.958, 10.455, 14.817], [9.978, 0.842, 7.561], [9.97, 1.032, 5.945], [5.452, 10.163, 7.661], [8.366, 7.775, 5.522], [2.377, 2.662, 9.89], [2.732, 6.909, 7.218], [2.025, 10.358, 10.461], [0.962, 0.732, 5.338], [2.712, 0.36, 13.062], [4.24, 1.219, 11.122], [3.183, 10.555, 11.602], [9.45, 2.54, 5.586], [2.49, 1.681, 7.075], [5.88, 7.725, 12.21], [7.912, 9.303, 5.863], [5.725, 9.117, 11.389], [6.386, 9.1, 9.882], [9.066, 6.73, 6.577], [4.868, 6.791, 13.109], [4.341, 6.862, 6.873], [4.889, 5.607, 5.968], [7.123, 10.393, 13.741], [9.337, 5.275, 5.895], [9.718, 3.724, 9.13], [7.873, 8.976, 14.024], [0.046, 7.358, 6.907], [2.299, 5.219, 10.317], [9.358, 4.857, 10.206], [7.828, 9.237, 7.497], [10.634, 9.972, 20.996], [10.769, 6.63, 18.877], [1.815, 2.741, 14.869], [1.247, 1.222, 20.717], [7.966, 8.221, 22.087], [6.814, 2.972, 22.526], [5.375, 2.97, 21.007], [4.006, 9.963, 22.469], [10.758, 6.849, 14.738], [1.562, 6.472, 22.532], [5.453, 5.111, 16.662], [6.815, 6.475, 22.526], [5.872, 5.721, 13.794], [4.592, 0.758, 16.716], [7.967, 4.722, 22.092], [4.005, 6.466, 22.48], [2.441, 9.703, 15.265], [1.248, 4.72, 20.72], [10.632, 2.972, 20.999], [1.074, 0.501, 14.447], [3.969, 1.22, 20.521], [6.495, 4.72, 20.71], [4.006, 2.962, 22.485], [10.477, 9.839, 18.912], [10.633, 6.472, 20.995], [10.339, 1.3, 15.884], [1.563, 2.969, 22.536], [0.461, 1.858, 12.906], [5.016, 6.462, 18.91], [5.603, 8.268, 16.701], [9.909, 4.026, 16.017], [8.678, 2.303, 15.59], [1.158, 8.348, 18.464], [2.856, 9.602, 18.641], [9.437, 5.298, 14.509], [6.496, 8.218, 20.701], [5.378, 6.468, 21.006], [3.972, 8.208, 20.521], [9.254, 2.975, 22.464], [6.075, 6.6, 15.695], [8.197, 9.291, 16.906], [2.831, 7.444, 17.19], [2.715, 8.217, 22.106], [2.713, 4.717, 22.112], [9.222, 4.722, 20.507], [10.992, 8.514, 16.591], [2.06, 7.839, 15.411], [9.222, 1.226, 20.507], [7.963, 1.222, 22.09], [8.051, 1.237, 13.83], [6.387, 10.377, 16.88], [9.254, 9.972, 22.457], [1.131, 3.129, 17.01], [10.563, 3.076, 18.671], [4.264, 4.646, 18.281], [3.97, 4.709, 20.528], [1.564, 9.969, 22.533], [5.379, 9.968, 20.998], [4.825, 2.846, 18.784], [2.715, 1.218, 22.108], [5.498, 9.974, 18.779], [1.25, 8.222, 20.712], [4.37, 8.265, 18.352], [6.815, 9.972, 22.52], [9.254, 6.476, 22.459], [2.053, 1.532, 17.569], [9.225, 8.22, 20.505], [7.459, 1.571, 16.862], [2.536, 4.452, 17.44], [6.493, 1.222, 20.705], [9.292, 8.441, 15.511], [3.683, 1.025, 18.414], [1.023, 6.613, 10.652], [7.551, 3.675, 11.687], [6.105, 3.367, 13.387], [8.916, 8.342, 12.035], [8.772, 8.937, 18.794], [8.116, 6.666, 15.52], [9.876, 4.879, 18.752], [9.111, 2.364, 12.398], [4.095, 7.378, 14.408], [6.541, 10.273, 12.193], [4.068, 10.66, 15.004], [10.351, 9.521, 14.078], [10.025, 1.188, 18.708]]}, "run_times": ["melt and quench of 2 cells with the learned potential PET-MAD, 64 runs (157 atoms): 3,296 to 5,521 s each on 4 vCPUs (AMD EPYC, Intel Xeon).", "r²SCAN relaxation, 126 runs (157 atoms): 100 to 691 s each on 16 vCPUs (AMD EPYC, Intel Xeon).", "HSE06 single point, 4 runs (157 atoms): 333 to 671 s each on 16 vCPUs (AMD EPYC, Intel Xeon)."]}